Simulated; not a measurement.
{"title": "Selective deposition: RuO₄ [ruthenium tetroxide] on a layer of the inhibitor tBuCOOH [pivalic acid] on methylated amorphous SiO₂ (a model of SiOCH), with 2.8 Si–CH₃ and 1.4 OH per nm²", "layer": {"each_molecule_binds_by": "tBuCOOH + OH* → C₅H₉O₂* + H₂O", "molecules_in_the_full_cell": 1, "molecules_per_nm2": 0.7, "note": "The layer is taken as given here, whether or not it would form and last at a process's temperature."}, "notation": "A star marks what is bound to the surface, and an inhibitor's group is written as its formula in square brackets.", "series": [{"series": "Selective deposition: RuO₄ [ruthenium tetroxide] on a layer of tBuCOOH [pivalic acid] on each surface", "what_changes": "the surface"}, {"series": "Selective deposition: each precursor on a layer of tBuCOOH [pivalic acid] on methylated amorphous SiO₂ (a model of SiOCH), with 2.8 Si–CH₃ and 1.4 OH per nm²", "what_changes": "the precursor"}, {"series": "Selective deposition: RuO₄ [ruthenium tetroxide] on a layer of each inhibitor on methylated amorphous SiO₂ (a model of SiOCH), with 2.8 Si–CH₃ and 1.4 OH per nm²", "what_changes": "the inhibitor"}], "method": {"slab": "The slab was cut from a glass that the learned potential PET-MAD-S 1.6 quenched from the melt, and that r²SCAN+rVV10 relaxed to zero stress. Its lower part is held, and the cut bonds there are capped with H or OH. That potential chose which silanols to condense, and CH₃ then took the place of four of the six OH that were left. One OH lies in the open, and the other is sheltered, on a Si that also bears a CH₃. r²SCAN+rVV10 relaxed that, and found none of a learned potential's annealed forms lower. Learned potentials proposed the layer's packing. For this record DFT relaxed all but the 34 held atoms of the slab's 123 (Si₂₉C₉H₂₈O₅₇), in a periodic cell of 12.05 by 12.04 Å at 91° (1.45 nm²) that is 25 Å high.", "dft": "Plane-wave PAW DFT, with a cutoff of 540 eV (around which the plane waves fade out), the Γ point alone, Gaussian smearing of 0.01 eV and a dipole correction. Each gas is one molecule in a box, at the same cutoff. Structures were converged on r²SCAN+rVV10's own forces, to 0.05 eV/Å, or at worst 0.1, unless a doubt says otherwise, by our optimiser, in which a learned potential only chooses the next point. Each energy is then a single point with a search for lower electronic states, magnetic ones included. The values in HSE06-D3(BJ), optB88-vdW, rev-vdW-DF2 and ωB97M-V are such single points on r²SCAN+rVV10's structures, and not those methods' own minima or saddles.", "search": "The structures were proposed by the potential PET-MAD (PET-MAD-S 1.6, learned from r²SCAN without spin), with D3(BJ) added. For binding, the whole precursor was dropped on the layer from up to 32 starts, and the lowest were briefly annealed with the layer. A reaction's own start counts as bound too, unless the potential's way in to it has a hump that would hinder it. A lower start behind such a hump is noted, or listed as a reaction if it binds by over 1.8 eV. Each search's energies count from the lowest, in DFT, of a few forms of the layer alone, among them any lower one that it had itself made. These reactions were searched, unless a note says otherwise: the sort that is fastest on the clean face and up to two others, at the roomiest places that the layer leaves, and the likeliest of a few sorts of attack on the inhibitor. For each, the precursor was lowered into the layer from up to 32 starts, held with its bonds half made, and annealed. The lowest structures were climbed to saddles, or scanned along those bonds. Where the top was low, the precursor was also drawn back out by stages, to look for a higher point on its way in. DFT then converged the best path's top and its products, but didn't follow the path between them. A saddle has a negative curvature in DFT along the reacting bonds, and may have soft unstable motions besides. Where none was reached, the top is a structure that springs held, without the springs' energy, which can lie above or below the true saddle. Where the way in has a top too, the values are for the one whose free energy at 500 K is estimated to be higher, and each rate takes whichever is higher by its own method and temperature. A second learned potential also annealed some of the best structures, and its structure is used where DFT found that clearly lower. A lower pose or path, or another reaction altogether, may exist.", "states": "All of these are r²SCAN+rVV10's, unless a key names another method. An atom's number is its place in the cell, and a bonded neighbour is any atom within about 1.3 times the sum of the covalent radii, which at a saddle can be a mere contact. Energies count from the surface before the step, with any arriving gas far away. Atoms' moments are Hirshfeld's. A slab's gap and edges are those of the whole thin slab at its k-points, surface states and underside included, so they aren't the material's own. The dipole is the whole cell's, and is positive where its positive end is on top. The room above a site is the mean distance to the inhibitors' nearest heavy atom from points 1.5, 3 and 4.5 Å above it, each counted up to 6 Å. Positions are those of the precursor and the atoms that hold it, with the vacuum along +z.", "rates": "Rates are by transition-state theory, from each named method's energies on r²SCAN+rVV10's structures, with a value for each temperature. The spread is the range of the methods' logarithms. rev-vdW-DF2 and optB88-vdW are close kin, so their agreement shows little. Gases are ideal, with their translation, rigid rotation, symmetry number and spin. Calculated vibrations are r²SCAN+rVV10's harmonic ones, of the whole molecule and of the surface's light atoms that it engages. A small imaginary one counts as real, and any under 50 cm⁻¹ is raised to that. Vibrations from the clean face are r²SCAN+rVV10's harmonic ones for the same sort of state without the inhibitor, so they leave out any entropy that crowding takes. Estimated vibrations come from a rule of ours, which turns a gas's rigid motions into soft vibrations and is fitted to calculated ones, so their prefactors are only typical ones. On 919 calculated states, most of them outside that fit, it misses the free energy's thermal part by 12% on average (about 13-fold in a rate at 280 °C), and by far more with bulky ligands, so it's shifted to match a like calculated state where there is one. Every site is taken to cover 0.2 nm², to match the calculated one, to ignore its neighbours and to trap each molecule that strikes it while it's empty. Desorption follows from that by detailed balance. “At once” marks a constant over kT/h, about 10¹³ s⁻¹, where this theory fails and no spread is given. A reaction's rate is how fast an unreacted site is converted for good, if that were its only reaction. A product can fall back until its by-product leaves, or until a further step uses it up, which is assumed to take a second. Only the time that a site spends unreacted is counted, so a rate can exceed that step's. The rate includes the wait for a molecule, so it can't exceed the collisions, and methods that all reach that limit may still differ on the barrier. Tunnelling, other conformers and a weakly bound molecule's free gliding are left out, so the spread isn't the whole error. These are single steps on an ideal face, and not rates of growth."}, "known_errors": ["This method's transition states missed our check against measurements: r²SCAN+rVV10 put 18 of 19, mostly of small molecules on silicon and metals, lower against the gas than experiments do, and was off by 0.38 eV on average (76% of their mean size, or 3.7 decades in a rate at 250 °C), and rev-vdW-DF2 by 0.30 eV (59%). A second check judged r²SCAN+rVV10's mean errors by pass marks that we fixed beforehand. Its measurements are mostly of small molecules, and its desorptions mostly of weakly bound ones, near 200 K. The 55 free-energy barriers to desorption from metals were 22% off, mostly too high, which passes, but is no better than guessing one value for all (rev-vdW-DF2 was 30% off, mostly too low, and misses). Without Au and Ag r²SCAN+rVV10's error is 32%, which would miss. The 31 on bare oxides and graphite were 18% off, which passes (rev-vdW-DF2 was 29% off, and misses). The 20 prefactors of desorption were 1.5 decades off, mostly too high, which only just passes, but is no better than guessing one value for all. The 16 free-energy barriers to a first reaction on metals were 26% off, mostly too low, which misses (rev-vdW-DF2 was 26% off, mostly too low, and misses). The 14 free-energy barriers to a layer's decomposition on metals were 51% off, mostly too high, which misses, and is no better than guessing one value for all (rev-vdW-DF2 was 50% off, and misses). The worst was four times too high, in a perfect layer that left its fragments no free site, and 3 more layers gave no value. The 10 chances that a precursor reacts at a collision were 4.2 decades off, too high in 8, which misses, and is no better than guessing one value for all (rev-vdW-DF2 was 4.0 decades off, too high in 8, and misses). About half of those references are our estimates from the dose that saturates a face, whereas the calculation is for its best site. The 12 chances that H₂ or CH₄ reacts at a collision with a metal were 1.6 decades off, too high in 12, which passes (rev-vdW-DF2 was 1.0 decades off, too high in 10, and passes). The 43 full layers' densities were 27% off, which misses. On metals the outcome was right for 42 of 43 molecules that react on heating, and 18 of 27 that leave whole, which misses. Another 5 of its slowest cases hadn't ended. No rate was checked for a precursor of Mo, Ru or Hf, on a native oxide, or for any precursor on a layer.", "The layer is one packing in a small periodic cell, on an ideal slab, and a missing molecule repeats in every cell. A real layer has a range of gaps, and boundaries and dirt, and can spread aside to make room. A co-reactant can also change it, as by hydrolysing a silane's remaining ligands. So these numbers don't say whether a real film grows. No barrier in a layer has been checked against a measurement.", "Forty cases on layers were searched again, from another seed and with twice the effort. In r²SCAN+rVV10, 76 bound states moved by 0.06 eV on average (5% of the binding), and three were lower by 0.2 to 0.9 eV. 126 reactions' tops moved by 0.15 eV (13% of their mean distance from the gas's level): 12 were lower by 0.2 to 1.3 eV, and 14 higher by 0.2 to 1.0. So the fastest rate at 250 °C moved over a hundredfold on 17 of 75 faces. Both searches share their potentials and their rules for sites, and can miss the same path.", "Outside the rates, energies are electronic ones, extrapolated to no smearing, with no zero-point, thermal or entropy terms and no spin–orbit coupling. They hold for this slab and coverage, and the slab's size wasn't varied for this case.", "These are calculated steps on ideal slabs, and no forecast of whether or where a film grows, even where the methods agree. A rule that we built on such steps called 22 of 50 published cases of selective deposition rightly (44%), where always saying “no selectivity” gets 25.", "The SiOCH slab may not be in its lowest form. "], "doubts": ["This is one patch of 1.5 nm² of one glass, whose sites differ from each other and from other patches'. It has strained small rings, and hollows about 5 Å deep. Its methyls are all on top, where a real low-k film also has them inside, and often pores."], "on_the_full_layer": {"the_layer_alone": {"room_above_the_roomiest_site_Å": 6.0, "gap_eV": {"r²SCAN+rVV10": 5.59, "HSE06-D3(BJ)": 6.64}, "band_edges_from_the_vacuum_eV": {"r²SCAN+rVV10": {"highest_filled": -6.62, "lowest_empty": -1.03}, "HSE06-D3(BJ)": {"highest_filled": -7.49, "lowest_empty": -0.85}}, "dipole_e_Å": 0.17}, "binding": {"value": {"quantity": "adsorption energy of the whole precursor, which is negative where it binds", "eV": {"r²SCAN+rVV10": -0.61, "HSE06-D3(BJ)": -0.68, "optB88-vdW": -0.71, "rev-vdW-DF2": -0.46, "ωB97M-V": -0.6}, "agreement": "The slab's 5 methods with dispersion agree on the sign, and span 0.25 eV, or 41% of r²SCAN+rVV10's value."}, "held_by": "no bond or hydrogen bond, going by distances", "shortest_distances_Å": {"its Ru to the face's O": 3.28}, "height_of_its_Ru_above_the_undisturbed_layer's_highest_heavy_atom_Å": -3.2, "bader_charge_of_the_bound_molecule_e": -0.05}, "reactions": [{"sort": "addition of the face's C–H to two of its oxo ligands", "equation": "C–H* + RuO₄ → C–(RuO₄·H)*", "outcome": "DFT converged a saddle, which in the learned potential leads from the whole precursor to the products. On the way in between the inhibitors, the potential found no hump that lay above both its own top of the reaction and a level 1.1 eV under the gas.", "values": [{"quantity": "energy of the saddle, from the layer and the gas apart", "eV": {"r²SCAN+rVV10": 0.92, "HSE06-D3(BJ)": 0.77, "optB88-vdW": 0.84, "rev-vdW-DF2": 0.96, "ωB97M-V": 0.92}, "agreement": "The slab's 5 methods with dispersion agree on the sign, and span 0.19 eV, or 21% of r²SCAN+rVV10's value."}, {"quantity": "barrier, from the bound precursor to the saddle", "eV": {"r²SCAN+rVV10": 1.53, "HSE06-D3(BJ)": 1.45, "optB88-vdW": 1.55, "rev-vdW-DF2": 1.42, "ωB97M-V": 1.52}, "agreement": "The slab's 5 methods with dispersion span 0.13 eV, or 8% of r²SCAN+rVV10's value."}, {"quantity": "that top less the same reaction's on the clean face, each from its own reactants apart, in its own cell and at its own best site, which needn't be the same one", "eV": {"r²SCAN+rVV10": 0.14, "HSE06-D3(BJ)": 0.18, "optB88-vdW": 0.16, "rev-vdW-DF2": 0.13, "ωB97M-V": 0.13}, "agreement": "The slab's 5 methods with dispersion agree on the sign, and span 0.05 eV, or 36% of r²SCAN+rVV10's value."}, {"quantity": "reaction energy with all the products on the surface, from the layer and the gas apart", "eV": {"r²SCAN+rVV10": -0.83, "HSE06-D3(BJ)": -1.68, "optB88-vdW": -0.76, "rev-vdW-DF2": -0.53, "ωB97M-V": -2.05}, "agreement": "The slab's 5 methods with dispersion agree on the sign, and span 1.52 eV, or 183% of r²SCAN+rVV10's value."}], "states": [{"state": "the reaction's top", "energy_eV": 0.92, "lengths_Å": {"H97–O126": 1.12, "O125–C94": 2.19, "C94–H97": 1.5}, "height_of_its_Ru_above_the_undisturbed_layer's_highest_heavy_atom_Å": -1.1, "bonded_neighbours_Å": {"C94": "H96 1.08, H95 1.09, Si74 1.86", "H97": "O126 1.12", "O125": "Ru124 1.73", "O126": "H97 1.12, Ru124 1.78"}, "bader_charges_e": {"C94": -0.8, "H97": 0.44, "O125": -0.63, "O126": -0.8}, "gap_eV": {"r²SCAN+rVV10": 1.73, "HSE06-D3(BJ)": 2.98}, "dipole_e_Å": -0.05}, {"state": "the products on the surface", "energy_eV": -0.83, "lengths_Å": {"H97–O126": 0.98, "O125–C94": 1.43, "C94–H97": 2.75}, "height_of_its_Ru_above_the_undisturbed_layer's_highest_heavy_atom_Å": -3.2, "bonded_neighbours_Å": {"C94": "H96 1.09, H95 1.10, O125 1.43, Si74 1.87", "H97": "O126 0.98", "O125": "C94 1.43, Ru124 1.88", "O126": "H97 0.98, Ru124 1.87"}, "bader_charges_e": {"C94": -0.2, "H97": 0.6, "O125": -0.95, "O126": -0.98}, "gap_eV": {"r²SCAN+rVV10": 1.47, "HSE06-D3(BJ)": 2.92}, "dipole_e_Å": 0.1}]}, {"sort": "an attack at a C–H bond of the inhibitor's, whose carbon is bonded to C", "equation": "[C₅H₈O₂]H* + RuO₄ → [C₅H₈O₂]ORuO₂(OH)*", "outcome": "DFT converged a saddle, which in the learned potential leads from the whole precursor to the products. On the way in between the inhibitors, the potential found no hump that lay above both its own top of the reaction and a level 1.1 eV under the gas.", "values": [{"quantity": "energy of the saddle, from the layer and the gas apart", "eV": {"r²SCAN+rVV10": 0.63, "HSE06-D3(BJ)": 0.51, "optB88-vdW": 0.56, "rev-vdW-DF2": 0.79, "ωB97M-V": 0.59}, "agreement": "The slab's 5 methods with dispersion agree on the sign, and span 0.28 eV, or 44% of r²SCAN+rVV10's value."}, {"quantity": "barrier, from the bound precursor to the saddle", "eV": {"r²SCAN+rVV10": 1.24, "HSE06-D3(BJ)": 1.19, "optB88-vdW": 1.27, "rev-vdW-DF2": 1.25, "ωB97M-V": 1.19}, "agreement": "The slab's 5 methods with dispersion span 0.08 eV, or 6% of r²SCAN+rVV10's value."}, {"quantity": "reaction energy with all the products on the surface, from the layer and the gas apart", "eV": {"r²SCAN+rVV10": -1.35, "HSE06-D3(BJ)": -2.12, "optB88-vdW": -1.16, "rev-vdW-DF2": -0.97, "ωB97M-V": -2.57}, "agreement": "The slab's 5 methods with dispersion agree on the sign, and span 1.60 eV, or 119% of r²SCAN+rVV10's value."}], "notes": ["In ωB97M-V the atoms' moments differ much from r²SCAN+rVV10's in the reaction's top."], "states": [{"state": "the reaction's top", "energy_eV": 0.63, "lengths_Å": {"H117–O125": 1.11, "C108–O126": 2.28, "C108–H117": 1.49}, "height_of_its_Ru_above_the_undisturbed_layer's_highest_heavy_atom_Å": -3.3, "bonded_neighbours_Å": {"C108": "H116 1.08, H115 1.08, C109 1.52", "H117": "O125 1.11", "O125": "H117 1.11, Ru124 1.79", "O126": "Ru124 1.74"}, "bader_charges_e": {"C108": -0.07, "H117": 0.43, "O125": -0.83, "O126": -0.65}, "gap_eV": {"r²SCAN+rVV10": 1.86, "HSE06-D3(BJ)": 2.88}, "dipole_e_Å": 0.32}, {"state": "the products on the surface", "energy_eV": -1.35, "lengths_Å": {"H117–O125": 0.97, "C108–O126": 1.42, "C108–H117": 3.5}, "height_of_its_Ru_above_the_undisturbed_layer's_highest_heavy_atom_Å": -2.2, "bonded_neighbours_Å": {"C108": "H115 1.09, H116 1.10, O126 1.42, C109 1.53", "H117": "O125 0.97", "O125": "H117 0.97, Ru124 1.87", "O126": "C108 1.42, Ru124 1.87"}, "bader_charges_e": {"C108": 0.51, "H117": 0.58, "O125": -0.95, "O126": -0.97}, "gap_eV": {"r²SCAN+rVV10": 1.77, "HSE06-D3(BJ)": 3.24}, "dipole_e_Å": 0.25}], "positions_Å": {"the reaction's top": "C108 14.53 1.07 17.10; C109 13.06 0.80 17.34; H115 15.07 0.30 16.54; H116 15.05 1.41 17.98; H117 14.17 2.03 16.02; Ru124 15.51 3.48 14.94; O125 13.92 2.69 15.16; O126 16.06 2.56 16.31; O127 16.29 2.97 13.55; O128 15.46 5.12 15.35"}}], "not_searched": ["The clean face's reaction O–H* + RuO₄ → O–RuO₃(OH)* wasn't searched here."], "rates": {"celsius": [150, 250, 350], "gas_pressure_Pa": 10, "log10_collisions_with_a_site_per_second": [4.3, 4.3, 4.2], "the_whole_molecule": {"vibrations": "estimated", "entropy_of_adsorption_J_per_mol_K_at_250_C_and_1_bar": -141, "desorption": {"log10_prefactor_per_second_at_250_C": 15.4, "arrhenius_activation_energy_eV_at_250_C": {"r²SCAN+rVV10": 0.5, "rev-vdW-DF2": 0.35, "optB88-vdW": 0.6, "HSE06-D3(BJ)": 0.56, "ωB97M-V": 0.49}, "log10_rate_constant_per_second": {"r²SCAN+rVV10": [9.4, 10.6, 11.3], "rev-vdW-DF2": [11.3, 12.1, 12.6], "optB88-vdW": [8.3, 9.7, 10.6], "HSE06-D3(BJ)": [8.7, 10.0, 10.8], "ωB97M-V": [9.6, 10.7, 11.4], "spread": [3.0, 2.4, 2.0]}}, "log10_share_of_sites_taken_if_it_did_not_react": {"r²SCAN+rVV10": [-5.1, -6.3, -7.1], "rev-vdW-DF2": [-7.0, -7.8, -8.4], "optB88-vdW": [-4.0, -5.4, -6.3], "HSE06-D3(BJ)": [-4.4, -5.7, -6.6], "ωB97M-V": [-5.3, -6.4, -7.2], "spread": [3.0, 2.4, 2.1]}}, "reactions": [{"equation": "C–H* + RuO₄ → C–(RuO₄·H)*", "vibrations": "calculated and from the clean face and estimated", "over_its_transition_state_from_the_bound_molecule": {"log10_prefactor_per_second_at_250_C": 11.7, "log10_rate_constant_per_second": {"r²SCAN+rVV10": [-5.2, -1.9, 0.3], "rev-vdW-DF2": [-3.8, -0.9, 1.2], "optB88-vdW": [-5.4, -2.1, 0.1], "HSE06-D3(BJ)": [-4.2, -1.2, 0.9], "ωB97M-V": [-5.1, -1.8, 0.3], "spread": [1.6, 1.2, 1.1]}}, "log10_rate_per_site_per_second_if_it_were_the_only_reaction": {"r²SCAN+rVV10": [-10.3, -8.3, -7.3], "rev-vdW-DF2": [-10.8, -9.1, -9.6], "optB88-vdW": [-9.4, -7.6, -7.7], "HSE06-D3(BJ)": [-8.6, -6.9, -5.7], "ωB97M-V": [-10.3, -8.3, -6.9], "spread": [2.2, 2.2, 3.9]}}, {"equation": "[C₅H₈O₂]H* + RuO₄ → [C₅H₈O₂]ORuO₂(OH)*, where the inhibitor's group is in square brackets", "vibrations": "calculated and estimated", "over_its_transition_state_from_the_bound_molecule": {"log10_prefactor_per_second_at_250_C": 11.6, "arrhenius_activation_energy_eV_at_250_C": {"r²SCAN+rVV10": 1.13, "rev-vdW-DF2": 1.13, "optB88-vdW": 1.16, "HSE06-D3(BJ)": 1.08, "ωB97M-V": 1.08}, "log10_rate_constant_per_second": {"r²SCAN+rVV10": [-1.9, 0.7, 2.4], "rev-vdW-DF2": [-1.9, 0.7, 2.4], "optB88-vdW": [-2.2, 0.4, 2.2], "HSE06-D3(BJ)": [-1.2, 1.2, 2.9], "ωB97M-V": [-1.2, 1.2, 2.9], "spread": [1.0, 0.8, 0.7]}}, "log10_reverse_rate_constant_per_second": {"r²SCAN+rVV10": [-8.8, -4.6, -1.8], "rev-vdW-DF2": [-6.2, -2.5, 0.0], "optB88-vdW": [-5.8, -2.2, 0.2], "HSE06-D3(BJ)": [-16.6, -10.9, -7.1], "ωB97M-V": [-22.8, -16.0, -11.3], "spread": [17.0, 13.8, 11.5]}, "log10_chance_that_a_colliding_molecule_reacts_before_it_leaves": {"r²SCAN+rVV10": [-11.3, -9.9, -8.9], "rev-vdW-DF2": [-13.2, -11.4, -10.5], "optB88-vdW": [-10.5, -9.3, -8.8], "HSE06-D3(BJ)": [-9.9, -8.7, -7.9], "ωB97M-V": [-10.8, -9.5, -8.5], "spread": [3.3, 2.7, 2.6]}, "log10_rate_per_site_per_second_if_it_were_the_only_reaction": {"r²SCAN+rVV10": [-7.0, -5.6, -4.7], "rev-vdW-DF2": [-8.9, -7.1, -6.2], "optB88-vdW": [-6.2, -5.0, -4.6], "HSE06-D3(BJ)": [-5.6, -4.5, -3.7], "ωB97M-V": [-6.5, -5.2, -4.3], "spread": [3.3, 2.6, 2.5]}}]}}, "run_times": ["annealing of the layer with the learned potential PET-MAD and D3(BJ) (123 atoms): 344 s on 16 vCPUs (Intel Xeon).", "search for the precursor's poses on the layer with the learned potential PET-MAD and D3(BJ) (128 atoms): 578 s on 16 vCPUs (AMD EPYC).", "search for the precursor's reaction in the layer with the learned potential PET-MAD and D3(BJ), 2 runs (128 atoms): 1,671 to 1,829 s each on 16 vCPUs (AMD EPYC).", "r²SCAN+rVV10 relaxation of a molecule in the DFT code, with the learned potential PET-MAD choosing the steps (5 atoms): 27 s on 8 vCPUs (AMD EPYC).", "r²SCAN+rVV10 single point of a molecule in the DFT code, with a search for lower electronic states (5 atoms): 35 s on 8 vCPUs (AMD EPYC).", "r²SCAN+rVV10 relaxation, with the learned potential PET-MAD choosing the steps, 7 runs (123 to 128 atoms): 37 to 104 s each on 16 vCPUs (AMD EPYC).", "anneals by molecular dynamics, and relaxations with a learned potential, and not DFT, 3 runs (128 atoms): 48 to 172 s each on one shared H100.", "r²SCAN+rVV10 single point, with a search for lower electronic states, 6 runs (123 to 128 atoms): 56 to 769 s each on 16 vCPUs (AMD EPYC, Intel Xeon).", "r²SCAN+rVV10 search for a saddle in the DFT code, with the learned potential PET-MAD choosing the steps, 2 runs (128 atoms): 84 to 277 s each on 16 vCPUs (AMD EPYC, Intel Xeon).", "rev-vdW-DF2 single point, with a search for lower electronic states (123 atoms): 67 s on 16 vCPUs (Intel Xeon).", "optB88-vdW single point, with a search for lower electronic states (123 atoms): 174 s on 16 vCPUs (Intel Xeon).", "HSE06-D3(BJ) single point, with a search for lower electronic states (123 atoms): 241 s on 16 vCPUs (Intel Xeon).", "ωB97M-V single point, with a search for lower electronic states (123 atoms): 795 s on 16 vCPUs (AMD EPYC).", "rev-vdW-DF2 single point of a molecule in the DFT code, with a search for lower electronic states (5 atoms): 14 s on 8 vCPUs (AMD EPYC).", "optB88-vdW single point of a molecule in the DFT code, with a search for lower electronic states (5 atoms): 13 s on 8 vCPUs (AMD EPYC).", "HSE06-D3(BJ) single point of a molecule in the DFT code, with a search for lower electronic states (5 atoms): 16 s on 8 vCPUs (AMD EPYC).", "ωB97M-V single point of a molecule in the DFT code, with a search for lower electronic states (5 atoms): 36 s on 8 vCPUs (AMD EPYC).", "rev-vdW-DF2 single points on 5 structures in the DFT code, with a search for lower electronic states (128 atoms): 1,994 s on 16 vCPUs (Intel Xeon).", "optB88-vdW single points on 5 structures in the DFT code, with a search for lower electronic states (128 atoms): 253 s on 16 vCPUs (AMD EPYC).", "HSE06-D3(BJ) single points on 5 structures in the DFT code, with a search for lower electronic states (128 atoms): 5,990 s on 16 vCPUs (Intel Xeon).", "ωB97M-V single points on 5 structures in the DFT code, with a search for lower electronic states (128 atoms): 11,110 s on 16 vCPUs (Intel Xeon).", "r²SCAN+rVV10 force constants by finite differences in the DFT code, 4 runs (123 to 128 atoms): 237 to 678 s each on 16 vCPUs (AMD EPYC, Intel Xeon).", "r²SCAN+rVV10 force constants by finite differences in the DFT code (5 atoms): 96 s on 8 vCPUs (AMD EPYC)."]}